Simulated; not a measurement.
{"formula": "La4Ti5O2S12", "space_group": "Amm2", "property": "refractive index and optical absorption", "method": {"name": "r²SCAN by independent particles, moved to HSE06's gap, without excitons, local fields, phonons or spin–orbit coupling", "program": "dft", "known_error": "We have no test on magnets, and in our tests on 54 other crystals with direct gaps over 1.2 eV, it missed the refractive index measured below the gap by 3% on average."}, "notes": ["HSE06 can hold up moments and open a false gap in a compound that is really a metal, as many with one d electron or a mixed valence are.", "The onsets share the error of HSE06's gap. In our tests on seven magnetic oxides of Ti or V, HSE06's gap was 0.9 to 2.2 eV wider than the measured one.", "Coordinates of k are in the reciprocal axes of the conventional cell.", "The remaining notes are on the crystal's structure and ground state.", "r²SCAN can choose the wrong magnetic order, or give one to a crystal that really has none."], "caution": "Some of these results are doubtful; see the notes after them.", "structure": {"cell": {"a": 8.514, "b": 14.59, "c": 14.628}, "sites": [["La", "4c", 0.2592, 0, 0], ["La", "4c", 0.2667, 0, 0.4214], ["La", "8f", 0.2643, 0.2082, 0.2155], ["Ti", "2a", 0, 0, 0.2267], ["Ti", "2a", 0, 0, 0.7199], ["Ti", "4d", 0, 0.1804, 0.5409], ["Ti", "4e", 0.5, 0.1017, 0.611], ["Ti", "4e", 0.5, 0.1034, 0.8152], ["Ti", "4e", 0.5, 0.2471, 0.962], ["O", "2b", 0.5, 0, 0.5235], ["O", "2b", 0.5, 0, 0.8993], ["O", "4e", 0.5, 0.1889, 0.7114], ["S", "2a", 0, 0, 0.5479], ["S", "2a", 0, 0, 0.8739], ["S", "4c", 0.27, 0, 0.2116], ["S", "4c", 0.318, 0, 0.7102], ["S", "4d", 0, 0.1276, 0.3484], ["S", "4d", 0, 0.1378, 0.087], ["S", "4d", 0, 0.1649, 0.7013], ["S", "4e", 0.5, 0.131, 0.0806], ["S", "4e", 0.5, 0.1312, 0.3448], ["S", "8f", 0.2823, 0.1708, 0.882], ["S", "8f", 0.2851, 0.1736, 0.5375]], "relaxed_in": "r²SCAN", "starting_structure": "a calculated one from the Materials Project"}, "values": {"refractive_index_at_long_wavelengths": 3.07, "electronic_permittivity": 9.43, "refractive_index_at_589_nm": 2.71, "refractive_index_at_589_nm_by_polarisation": {"along a": 2.85, "along b": 2.76, "along c": 2.7}, "birefringence_at_long_wavelengths": 0.208, "birefringence_at_589_nm": 0.15, "abbe_number": null, "onset_of_direct_absorption_at_1_per_μm_eV": 1.21, "onset_above_band_gap_eV": 0.15, "onset_of_direct_absorption_at_10_per_μm_eV": 1.49, "direct_absorption_at_589_nm_per_μm": 31, "efficiency_of_an_ideal_solar_cell_0.5_μm_thick_by_direct_absorption_percent": 27.5}, "ground_state": {"method": "r²SCAN", "program": "dft", "energy_above_hull_meV_per_atom": 18, "magnetic_order": "ferromagnetic"}, "notes_on_the_results": {"notes": ["Every transition is moved up by 0.93 eV, which makes the least direct gap 1.19 eV, as in HSE06. The band gap in HSE06 is 1.06 eV, and without phonons nothing is absorbed between the two.", "The transition across r²SCAN's least direct gap, at the zone-boundary point k = (0.5, 0, 0), is forbidden or nearly so: its Kane energy 2|p|²/m is under 0.01 eV. The first transition at that point whose mean Kane energy is 1 eV or more lies 2.48 eV higher.", "Some polarisation reaches 1 per μm at 1.19 eV, and at 1.30 eV all of them do, a spread of 0.11 eV. By axis, it is first reached at 1.30 eV along a, 1.19 eV along b and 1.24 eV along c.", "Up to 8 eV, the mean ε₂, smoothed by 0.1 eV, has peaks of 7.9 at 2.0 eV and 8.5 at 6.4 eV.", "Light of 589 nm lies above the direct gap, so the index there is the real part of a complex one, which we haven't tested and which can change fast with the wavelength. The mean index doesn't rise from 656 nm to 486, where it is 3.51 and 2.63, so it has no Abbe number.", "Sunlight (AM1.5G) offers 45.4 mA/cm² above the band gap of 1.06 eV, of which a film 500 nm thick on a mirror, with no reflection at its front, absorbs 39.3 by direct transitions. With only the radiative loss of a perfect absorber with that gap, a film's efficiency would be 27.5%. That is as uncertain as the absorption near the edge.", "The shift exceeds the gap that it corrects, so the strength of the absorption near the edge is uncertain. Where that absorption is strong, the index is uncertain too, even at long wavelengths. In a magnet one shift for all transitions is crude, and those within an ion's own shell, which colour many such crystals, are missing. r²SCAN misplaces the f levels of La, so the transitions from or to them are unreliable.", "The remaining notes are on the crystal's structure and ground state.", "The crystal's relaxation began in space group Pm with 46 atoms in the primitive cell, and ended within 0.03 Å of the higher symmetry of space group Amm2.", "Without a U, the gap in r²SCAN of a compound with moments on an open d shell can be several times too narrow."]}, "run_times": {"this_property": ["HSE06 single point with band energies (46 atoms, 12 k-points, bands at 8 k-points, spin-polarised): 3.4 min on 32 vCPUs (AMD EPYC).", "r²SCAN single point with independent-particle optics (46 atoms, 48 k-points, 24-point k-mesh for the optics, 510 bands, k·p interpolation between the k-points, spin-polarised): 5.3 min on 16 vCPUs (AMD EPYC).", "r²SCAN single point with independent-particle optics (46 atoms, 48 k-points, 1 k-point for the optics, 201 empty bands, spin-polarised): 17 min on 16 vCPUs (AMD EPYC).", "Together these used 7.7 vCPU-hours."]}}